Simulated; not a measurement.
{"formula": "Fe7Co", "space_group": "R-3m", "property": "magnetic ground state among collinear orders", "method": {"name": "r²SCAN", "program": "dft", "known_error": "On metals of V to Ni other than oxides and halides in our tests, it told rightly whether a magnet has a net moment or is an antiferromagnet in 82 of 96, made strong magnets' net moments 14% too large on average, and gave moments to 13 of 22 that have no magnetic order. Its competing phases and elements may have used one too. Put on one zero, their energies agreed within 0.13 meV per atom in nine of ten, but about one magnetic run in fifty ended in another state."}, "notes": ["The moments are spins alone, and a site's is that within a sphere whose radius is about 0.4 of its atom's shortest bond.", "A label such as Fe1 counts that element's sites, in the structure's order.", "Moments that are too large can reverse the polarisation's sign, as they do in iron.", "r²SCAN puts the magnetic metals Cr, Fe and Co too low in energy beside many of their compounds, so one that has been made can seem unstable, most of all where that element is among its competing phases.", "In our tests r²SCAN made most magnetic metals' net moments too large, a few by over half. A weak moment can be several times too large, and even a large one may not be real."], "caution": "Some of these results are doubtful; see the notes after them.", "values": {"magnetic_order": "ferromagnetic", "kind_of_order_is_decided_in_this_method": true, "net_moment_μB_per_formula_unit": 20.34, "magnetisation_T": 2.56, "site_moments_μB": {"Fe1": 2.83, "Fe2": 2.89, "Fe3": 2.72, "Fe4": 2.77, "Co": 1.94}, "spin_polarisation_at_fermi_level_percent": -61, "list_of_orders": [{"order": "parallel spins", "energy_meV_per_magnetic_atom": 0}, {"order": "spins opposed in half of the Co–Fe4 pairs at 2.44 Å, none of the Fe3–Fe4 pairs at 2.45 Å, half of the Co–Fe2 pairs at 2.46 Å and none of the Fe1–Fe4 pairs at 2.48 Å (1.5 μB on Co)", "energy_meV_per_magnetic_atom": 156}, {"order": "spins opposed in none of the Co–Fe4 pairs at 2.44 Å, none of the Fe3–Fe4 pairs at 2.45 Å, none of the Co–Fe2 pairs at 2.46 Å and all of the Fe1–Fe4 pairs at 2.48 Å", "energy_meV_per_magnetic_atom": 188}, {"order": "spins opposed in all of the Co–Fe4 pairs at 2.44 Å, none of the Fe3–Fe4 pairs at 2.45 Å, none of the Co–Fe2 pairs at 2.46 Å and none of the Fe1–Fe4 pairs at 2.48 Å", "energy_meV_per_magnetic_atom": 295}]}, "structure": {"cell": {"a": 4.032, "c": 19.74}, "sites": [["Fe", "3a", 0, 0, 0], ["Fe", "6c", 0, 0, 0.1263], ["Fe", "6c", 0, 0, 0.2515], ["Fe", "6c", 0, 0, 0.3763], ["Co", "3b", 0, 0, 0.5]], "relaxed_in": "r²SCAN", "starting_structure": "a calculated one from the Alexandria database"}, "ground_state": {"method": "r²SCAN", "program": "dft", "energy_above_hull_meV_per_atom": 7}, "notes_on_the_results": {"notes": ["By their coarse meshes of k-points, the list's energies can be several meV off.", "The polarisation is averaged over about 0.1 eV, and is negative since it favours the minority spin.", "This is the lowest state found from 37 collinear starts. The list's distances and energies, per Fe or Co atom, are from rougher runs with fewer k-points, on the structure relaxed from parallel spins. With the two compared states relaxed and with the full k-points, the best other state lies 149 meV per Fe or Co atom higher. The list leaves out further states, from +199 up."]}}